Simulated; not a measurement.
{"formula": "Lu(CH3ON)2(HCO2)3", "space_group": "C2", "property": "electric field gradients and quadrupole couplings", "method": {"name": "r²SCAN", "program": "dft", "known_error": "In our tests on 74 crystals, 83 quadrupole couplings of various elements lay typically 10% from the measured ones, and within 25% four times in five, though small ones can be far off."}, "notes": ["The gradients are for atoms at rest. Vzz is the tensor's principal value of largest size. A coupling is the size of eQVzz/h, for the isotope's tabulated quadrupole moment Q (Stone, IAEA, INDC(NDS)-0833, 2021). A site's number counts its element's sites in the structure's order.", "Spin–orbit coupling is left out, which can move the gradients at and beside Lu. In our tests it moved some heavy elements' by next to nothing, and Bi's in Bi₂Se₃ by over half.", "Our tests had no ²H, and no ¹⁴N in a molecule. Where water or a CH₃, NH₃ or NH₄ group turns, a measured coupling is an average, and can be far smaller.", "The remaining notes are on the crystal's structure and ground state.", "Another structure of this formula may hold other molecules, as an isomer does, and then isn't a form of the same compound.", "The gap in r²SCAN is typically 20 to 30% too narrow, by our tests."], "caution": "Some of these results are doubtful; see the notes after them.", "structure": {"cell": {"a": 11.142, "b": 7.02, "c": 6.472, "beta": 108.87}, "sites": [["N", "4c", 0.151, 0, 0.9665], ["H", "2a", 0, 0.3938, 0], ["H", "4c", 0.0089, 0.0236, 0.6787], ["H", "4c", 0.1245, 0.8623, 0.9706], ["H", "4c", 0.1867, 0.8456, 0.3822], ["H", "4c", 0.2208, 0.0586, 0.094], ["Lu", "2b", 0, 0.4818, 0.5], ["C", "2a", 0, 0.5492, 0], ["C", "4c", 0.0873, 0.1008, 0.7954], ["C", "4c", 0.2378, 0.7782, 0.5399], ["O", "4c", 0.0037, 0.6335, 0.83], ["O", "4c", 0.111, 0.2695, 0.7627], ["O", "4c", 0.1478, 0.3156, 0.3708], ["O", "4c", 0.1743, 0.6672, 0.6187]], "relaxed_in": "r²SCAN", "starting_structure": "a measured one from the Crystallography Open Database"}, "values": {"sites": {"N": {"Vzz_1e21_V_per_m2": -5.3, "asymmetry": 0.26, "Vzz_axis": "at 89° to the line to its nearest atom, an H", "isotope": "14N", "quadrupole_coupling_size_MHz": 2.62, "highest_NQR_line_MHz": 2.13}, "H1": {"Vzz_1e21_V_per_m2": 2.67, "asymmetry": 0.06, "isotope": "2H", "quadrupole_coupling_size_MHz": 0.185, "highest_NQR_line_MHz": 0.141}, "H2": {"Vzz_1e21_V_per_m2": 2.62, "asymmetry": 0.07, "isotope": "2H", "quadrupole_coupling_size_MHz": 0.181, "highest_NQR_line_MHz": 0.139}, "H3": {"Vzz_1e21_V_per_m2": 3.42, "asymmetry": 0.15, "isotope": "2H", "quadrupole_coupling_size_MHz": 0.236, "highest_NQR_line_MHz": 0.186}, "H4": {"Vzz_1e21_V_per_m2": 2.56, "asymmetry": 0.04, "isotope": "2H", "quadrupole_coupling_size_MHz": 0.177, "highest_NQR_line_MHz": 0.134}, "H5": {"Vzz_1e21_V_per_m2": 3.14, "asymmetry": 0.16, "isotope": "2H", "quadrupole_coupling_size_MHz": 0.217, "highest_NQR_line_MHz": 0.172}, "Lu": {"Vzz_1e21_V_per_m2": 4.41, "asymmetry": 0.9, "isotope": "175Lu", "quadrupole_coupling_size_MHz": 372, "highest_NQR_line_MHz": 72.9}, "C1": {"Vzz_1e21_V_per_m2": 4.55, "asymmetry": 0.57}, "C2": {"Vzz_1e21_V_per_m2": 3.95, "asymmetry": 0.46}, "C3": {"Vzz_1e21_V_per_m2": 4.13, "asymmetry": 0.46}, "O1": {"Vzz_1e21_V_per_m2": -11.5, "asymmetry": 0.64, "isotope": "17O", "quadrupole_coupling_size_MHz": 7.14, "highest_NQR_line_MHz": 2.0}, "O2": {"Vzz_1e21_V_per_m2": -12.3, "asymmetry": 0.76, "isotope": "17O", "quadrupole_coupling_size_MHz": 7.6, "highest_NQR_line_MHz": 2.09}, "O3": {"Vzz_1e21_V_per_m2": -12.8, "asymmetry": 0.44, "isotope": "17O", "quadrupole_coupling_size_MHz": 7.94, "highest_NQR_line_MHz": 2.3}, "O4": {"Vzz_1e21_V_per_m2": -11.6, "asymmetry": 0.75, "isotope": "17O", "quadrupole_coupling_size_MHz": 7.17, "highest_NQR_line_MHz": 1.98}}}, "ground_state": {"method": "r²SCAN", "program": "dft", "energy_above_hull_meV_per_atom": 119, "magnetic_order": "none"}, "notes_on_the_results": {"notes": ["By Löwdin's projections, N's p orbital along the axis of Vzz holds 1.57 electrons, and the two across it 1.30 each on average. These counts move charge from anions to cations, so they compare only between sites with like neighbours, and to about 0.03 electron. In our tests such counts followed large changes of a gradient, but not always those of about 10%.", "Where the asymmetry is near 1, Vzz's sign and axis say little.", "The remaining notes are on the crystal's structure and ground state.", "Another structure of this formula, a measured one (COD 4512642) in space group C222_1, lies 7 meV per atom below the crystal."]}, "run_times": {"this_property": ["r²SCAN single point with electric field gradients (25 atoms, 180 k-points): 10 s on 16 vCPUs (AMD EPYC).", "r²SCAN single point (25 atoms, 180 k-points): 15 s on 16 vCPUs (AMD EPYC).", "Together these used 6.7 vCPU-minutes."]}}